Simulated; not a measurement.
{"formula": "Al2(Se2O5)(SeO3)2", "space_group": "Pc", "property": "lattice thermal conductivity", "of": {"temperature_K": 600}, "method": {"name": "the phonons' Boltzmann equation with three-phonon, four-phonon and isotope scattering, and wave-like tunnelling between branches, on forces from r²SCAN", "program": "The DFT code, phono3py 4.13 and FourPhonon 1.3, with our own scripts for the force constants", "known_error": "In our test of r²SCAN near 300 K on 7 crystals with such strongly damped phonons, it was typically a factor of 1.4 from the measured value, and mostly too low."}, "notes": ["The crystal is taken as perfectly ordered, and any mixing of its elements on one kind of site, as in a solid solution, would usually lower the conductivity, and greatly if their masses differ widely.", "The conductivity is a mean over directions, for the perfect lattice as it is at 0 K, whether or not that survives to this temperature.", "The force constants were fitted to the forces in 142 randomly displaced supercells, with Born charges found by perturbation theory with r²SCAN.", "The strongest bonds set the cubic forces' share, which says little of a loosely held atom.", "The carriers' medians are weighted by the heat that each mode carries, and that of the free path needn't be the product of the other two. These medians follow whichever modes still carry the heat, so more scattering can raise them.", "Branches are counted from the lowest at each wavevector.", "The phonons' mesh has 175 wavevectors, and a listed mode's share of the heat is that of all its equivalent wavevectors together. The modes nearest Γ also stand for the longer waves that the mesh misses, so their shares, and those of the lowest frequencies, depend on the mesh. The four-phonon rates are sampled at random, so the lifetime and share of a mode that is scattered mostly that way can be far off.", "Tunnelling between branches is in the conductivity, and is left out of the shares of the heat and of the medians.", "An element's sites are numbered in the order in which the structure lists them.", "Wavevectors q are in the reciprocal axes of the conventional cell.", "The remaining notes are on the crystal's structure and ground state.", "The gap in r²SCAN is typically 20 to 30% too narrow, by our tests."], "caution": "Some of these results are doubtful; see the notes after them.", "values": {"conductivity_W_per_m_K": 2.0, "conductivity_by_axis_W_per_m_K": {"a": 2.1, "b": 1.8, "c": 2.2}, "principal_conductivities_W_per_m_K": [1.8, 2.0, 2.3], "isotopically_pure_conductivity_W_per_m_K": 2.0, "conductivity_in_100_nm_grains_W_per_m_K": 1.7, "conductivity_by_axis_within_one_100_nm_grain_W_per_m_K": {"a": 1.8, "b": 1.6, "c": 1.8}, "frequency_below_which_heat_is_carried_in_100_nm_grains_cm-1": {"50%": 49, "90%": 262}, "percent_of_heat_by_the_lowest_three_branches_in_100_nm_grains": 68, "lattice_thermal_diffusivity_mm2_per_s": 0.72, "isochoric_heat_capacity_MJ_per_m3_K": 2.81, "heat_carriers": {"median_free_path_nm": 29, "median_speed_km_per_s": 2.8, "median_lifetime_ps": 8.0, "percent_of_heat_capacity_that_carries_half_the_heat": 0.29}, "frequency_below_which_heat_is_carried_cm-1": {"50%": 43, "90%": 172}, "percent_of_heat_by_frequency_cm-1": {"0 to 50": 60, "50 to 100": 23, "100 to 150": 6, "150 to 200": 3, "200 to 250": 1, "250 to 300": 1, "300 to 350": 1, "350 to 400": 1, "over 400": 4}, "percent_of_heat_by_branch": {"1": 27, "2": 27, "3": 21, "4": 2, "5": 1, "6": 2, "7 to 102": 19}, "modes_that_carry_the_most_heat": [{"branch": 3, "at": "q = (0, 0, 1/5)", "equivalent_wavevectors": 2, "frequency_cm-1": 43, "speed_km_per_s": 5.6, "lifetime_ps": 11, "percent_of_heat": 4.8}, {"branch": 2, "at": "q = (1/7, 0, 0)", "equivalent_wavevectors": 2, "frequency_cm-1": 21, "speed_km_per_s": 3.1, "lifetime_ps": 39, "percent_of_heat": 4.5}, {"branch": 3, "at": "q = (1/7, 0, 0)", "equivalent_wavevectors": 2, "frequency_cm-1": 38, "speed_km_per_s": 5.0, "lifetime_ps": 13, "percent_of_heat": 4.0}, {"branch": 1, "at": "q = (0, 0, 1/5)", "equivalent_wavevectors": 2, "frequency_cm-1": 23, "speed_km_per_s": 3.2, "lifetime_ps": 26, "percent_of_heat": 3.7}, {"branch": 3, "at": "q = (0, 1/5, 0)", "equivalent_wavevectors": 2, "frequency_cm-1": 49, "speed_km_per_s": 4.7, "lifetime_ps": 8.4, "percent_of_heat": 3.4}, {"branch": 2, "at": "q = (0, 0, 1/5)", "equivalent_wavevectors": 2, "frequency_cm-1": 27, "speed_km_per_s": 3.6, "lifetime_ps": 19, "percent_of_heat": 3.4}, {"branch": 2, "at": "q = (1/7, 1/5, 0)", "equivalent_wavevectors": 4, "frequency_cm-1": 39, "speed_km_per_s": 3.4, "lifetime_ps": 9.7, "percent_of_heat": 3.2}, {"branch": 1, "at": "q = (1/7, 0, 0)", "equivalent_wavevectors": 2, "frequency_cm-1": 21, "speed_km_per_s": 3.1, "lifetime_ps": 24, "percent_of_heat": 2.9}], "heat_capacity_weighted_anharmonic_linewidth_percent_of_frequency": 4.6, "cubic_forces_at_classical_thermal_displacements_percent_of_harmonic": 20, "four_phonon_percent_of_heat_carrying_phonons_scattering": 16, "tunnelling_percent_of_conductivity": 37}, "structure": {"cell": {"a": 6.903, "b": 7.195, "c": 9.245, "beta": 99.07}, "sites": [["Al", "2a", 0, 0.2393, 0], ["Al", "2a", 0.3867, 0.254, 0.2319], ["Se", "2a", 0.0221, 0.4078, 0.7069], ["Se", "2a", 0.3152, 0.1232, 0.5393], ["Se", "2a", 0.5665, 0.3951, 0.941], ["Se", "2a", 0.8159, 0.1036, 0.2855], ["O", "2a", 0.1022, 0.2484, 0.5793], ["O", "2a", 0.1391, 0.3917, 0.1614], ["O", "2a", 0.156, 0.3643, 0.8697], ["O", "2a", 0.2409, 0.1217, 0.3598], ["O", "2a", 0.2406, 0.0998, 0.074], ["O", "2a", 0.4928, 0.3848, 0.3968], ["O", "2a", 0.5246, 0.3988, 0.1173], ["O", "2a", 0.57, 0.064, 0.261], ["O", "2a", 0.8151, 0.4325, 0.9654], ["O", "2a", 0.852, 0.1004, 0.1083], ["O", "2a", 0.8923, 0.1152, 0.8323]], "relaxed_in": "r²SCAN", "starting_structure": "a guess, made by putting other elements into another crystal's structure, and relaxing or resizing it with learned potentials"}, "ground_state": {"method": "r²SCAN", "program": "dft", "energy_above_hull_meV_per_atom": 0, "magnetic_order": "none"}, "notes_on_the_results": {"notes": ["The direction of the lowest principal value lies along b.", "The conductivity would be 13% higher without four-phonon scattering, and unchanged in the relaxation-time approximation.", "Our own correction for the longest sound waves, which phono3py's mesh samples poorly, gives 13% of the conductivity.", "The grains' walls are taken to scatter every phonon. The conductivity in grains includes 0.75 W/(m K) of tunnelling, which was calculated again with the walls' scattering added to the modes' widths. The values by axis within one grain include tunnelling.", "Tunnelling isn't calculated again for the mean values without four-phonon scattering and with one isotope of each element, but is held at 0.75 W/(m K).", "By the fitted force constants, the lowest optical mode at Γ is 75 cm⁻¹, with 73% of its kinetic energy on Se (43% on Se2 and 15% on Se1) and 25% on O; and the lowest mode of the waves that double the cell, at q = (0, 1/2, 0), is 52 cm⁻¹, moving the atoms mostly along a, with 66% of its kinetic energy on Se (35% on Se2 and 16% on Se4) and 29% on O. A mode can be low because its atoms are heavy, so these shares needn't show which atom is held most loosely.", "At 600 K its phonons are strongly damped. Heat then also shifts their frequencies, which is left out, and can change the value by a third or more.", "A separate calculation of its harmonic spectrum, by frozen waves, found no imaginary mode at its own wavevectors."]}, "run_times": {"this_property": ["Drawing of randomly displaced supercells: 7 s on 4 vCPUs (AMD EPYC).", "r²SCAN single point, 146 runs: from 6 s (102 atoms, 2 k-points) to 96 s (170 atoms, 6 k-points) on 16 vCPUs, summing to 71 min.", "r²SCAN DFPT permittivity and Born charges with their ground state (34 atoms, 24 k-points, further k-points of its own for the field's response): 40 s on 16 vCPUs (Intel Xeon).", "phono3py and FourPhonon, phonon Boltzmann transport with three-phonon scattering and randomly sampled four-phonon processes, after a fit of force constants to given forces (34 atoms, 175 three-phonon q-points): 35 min on 32 vCPUs (AMD EPYC).", "Together these used 38 vCPU-hours."]}}